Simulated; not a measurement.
{"formula": "Ba3Si4P6", "space_group": "P2_1/m", "property": "point defect", "of": {"defect": "Ge on P's site", "site": ["P", "2e", 0.1036, 0.25, 0.413]}, "method": {"name": "r²SCAN supercell at one k-point, searched from several starting structures in PBEsol, corrected for its size, and set against HSE06's band edges", "program": "VASP 6.6.1, with our DFT code for the band edges and the permittivity, and pydefect 0.10.1 for the correction", "known_error": "Twenty-four acceptors' levels were 0.26 eV from measured ones on average, and mostly too deep; formation energies were 0.5 eV off for Schottky and Frenkel pairs, nearly all in halides, and a like calculation of neutral oxygen vacancies was 0.8 eV off."}, "caution": "Some of these results are doubtful; see the notes after them.", "values": {"host_band_gap_eV": 1.08, "stable_charges": [1, 0, -1], "transition_levels": [{"charges": "+1/0", "above_valence_band_eV": 0.04, "below_conduction_band_eV": 1.04}, {"charges": "0/-1", "above_valence_band_eV": 0.7, "below_conduction_band_eV": 0.38}], "formation_energy_with_fermi_level_at_valence_band_top_eV": {"+1": 0.92, "0": 0.96, "-1": 1.67}, "formation_energy_with_fermi_level_in_mid_gap_eV": 0.96, "growth_for_these_energies": {"favours_the_defect": "most", "chemical_potentials_from_elements_at_0_K_eV": {"Ge": 0.0, "P": -0.76}, "in_equilibrium_with": ["elemental Ge", "solid BaSi₂P₂ (structure by analogy)", "solid Ba₃Si₂P₄ (structure by analogy)"]}, "unpaired_electrons": {"+1": 0, "0": 1, "-1": 0}, "capture_of_a_carrier": {"charge_before": -1, "captures": "hole", "zero_phonon_line_eV": 0.7, "relaxation_energy_eV": 0.37, "mean_phonon_energy_meV": 26, "huang_rhys_factor": 14.6, "classical_barrier_to_nonradiative_capture_eV": 0.07, "emission_peak_if_radiative_eV": null, "emission_width_at_300_K_eV": null}}, "structure": {"cell": {"a": 7.548, "b": 7.334, "c": 11.597, "beta": 99.36}, "sites": [["Ba", "2e", 0.0016, 0.25, 0.0062], ["Ba", "2e", 0.4124, 0.25, 0.6481], ["Ba", "2e", 0.9083, 0.25, 0.6371], ["Si", "2e", 0.3228, 0.25, 0.2974], ["Si", "2e", 0.8261, 0.25, 0.2974], ["Si", "4f", 0.4773, 0.5785, 0.9097], ["P", "2e", 0.1036, 0.25, 0.413], ["P", "2e", 0.6031, 0.25, 0.4133], ["P", "4f", 0.2024, 0.5022, 0.8178], ["P", "4f", 0.2936, 0.0023, 0.1822]], "relaxed_in": "r²SCAN", "starting_structure": "a measured one from the Crystallography Open Database"}, "ground_state": {"method": "r²SCAN", "program": "our DFT code", "energy_above_hull_meV_per_atom": 0, "magnetic_order": "none"}, "notes_on_the_results": {"notes": ["Charges from +1 to −1 were calculated, in a supercell of 52 atoms whose images lie 10.5 Å apart. There, at one mean-value k-point, away from Γ, VASP relaxed eleven defect structures with PBEsol, and then, with r²SCAN, the best at each charge that the defect held. A relaxation stops, often at its first step in the second functional, once it is predicted to gain under 4 meV more in the first or 8 meV in the second, and that gain is counted. One that runs out of steps may have up to 50 meV left. The size correction (after Kumagai and Oba) uses a static permittivity of 15 to 92 by axis. Of three sites it is on the one that is lowest at a charge of −1, by 0.27 and 0.30 eV in PBEsol. Its other charges were started only there, and on another site its levels may differ. Of the four sites that P has, only three were calculated.", "Aligned by the mean electrostatic potential, HSE06's valence-band top lies 0.29 eV below r²SCAN's, and its conduction-band bottom 0.14 eV above r²SCAN's, whose gap is 0.65 eV with the supercell's settings. Unless it is said below, a deep level stays put while those edges move, so its depth changes by that edge's shift.", "At a charge of −1, it has 2 Si at 2.39 Å, where P had 2 Si at 2.29 Å. At a charge of 0, with one unpaired electron and 61% of the atoms' spin on one Ge, it has 2 Si at 2.42 Å, where P had 2 Si at 2.29 Å. At a charge of +1, it has 2 Si at 2.42 Å, where P had 2 Si at 2.29 Å.", "At a charge of −1 the defect can capture a hole from the valence-band top, which frees 0.70 eV. The atoms then move, by 5.1 amu^½ Å in mass-weighted distance, and give 0.37 eV to phonons, so the emission peaks at 0.33 eV. Of that relaxation, 0.15 eV is the correction for the cell's size, mostly for the ions' polarisation beyond it. The motion and its forces are only those within the cell. By the forces that set off that motion, the phonons' mean energy is 26 meV, and so the Huang–Rhys factor is 15. That makes the band 0.23 eV wide at half its height in the cold, and 0.34 eV at 300 K. The two states' parabolas cross 0.07 eV up, which is the classical barrier to capture without light. Any error in HSE06's gap passes into these energies. Stiff modes rule the phonons' mean energy, so the Huang–Rhys factor is a lower bound. By these energies so much of what the capture frees goes to phonons that it would hardly give light, so its peak and width are only for information. In our tests in GaN, this method's emission peaks were 0.15 to 0.9 eV too low.", "The level (+1/0) lies inside r²SCAN's own valence band, and would leave the gap if it moved with that edge to HSE06's. The level (+1/0) lies so near the valence-band top that the charge +1 may not be stable. Only the nearest neighbours are listed, so longer bonds may be left out.", "The remaining notes are on the crystal's structure and ground state.", "At its size, the gap in r²SCAN is typically 20 to 40% too narrow, by our tests, and can be under half the real one."]}, "run_times": {"this_property": ["Our DFT code, r²SCAN single point (26 atoms, 18 k-points): 10 s on 4 vCPUs (Intel Xeon 6975P-C).", "Our DFT code, HSE06 single point with band energies (26 atoms, 24 k-points, bands at 1 k-point): 2.7 min on 32 vCPUs (Intel Xeon).", "Our DFT code, r²SCAN single point with band energies (26 atoms, 32 k-points, bands at 4 k-points): 23 s on 4 vCPUs (Intel Xeon Platinum 8488C).", "Our DFT code, r²SCAN DFPT Γ-point phonons, permittivity and Born charges with their ground state (26 atoms, 60 k-points, further k-points of its own for the field's response): 5.7 min on 16 vCPUs (AMD EPYC).", "Our DFT code, r²SCAN DFPT Γ-point phonons with their ground state (26 atoms, 224 k-points): 13 s on one H100 GPU.", "pydefect, finite-size charge corrections, 35 runs: 2 to 4 s each on 4 vCPUs (AMD EPYC), summing to 1.7 min.", "Its runs, timed or not, include those on the perfect crystal, and any on an element, but not those behind its hull of competing phases."]}}